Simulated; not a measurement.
{"material": "amorphous Si₀.₅Ti₀.₅O₁.₂₂N₀.₅₂ on 4H-SiC", "family": "amorphous insulators on GaN and silicon carbide", "design": {"channel": "4H-SiC", "host": "Si", "guest": "Ti", "share": 0.5, "nitrogen": 0.3}, "what": "one cell of amorphous Si₀.₅Ti₀.₅O₁.₂₂N₀.₅₂", "formula": "Ti21N22O51Si21", "method": "Quenched from the melt with the learned potential PET-MAD, which also gave the vibrations, and relaxed with its cell in r²SCAN (our DFT code). The gap with vibrations is from one snapshot, so its difference from the gap at rest is noisy. A gap is at Γ. It passes over one filled level for every 20 anions, and up to as many empty ones that are spread over fewer than ten atoms. The optical permittivity is from r²SCAN in VASP.", "check_against_measurements": {"summary": "Barriers for holes were compared with 18 photoemission values from three groups, mostly of simple oxides on GaN. A change of insulator within one group's values was 0.63 eV off, against 1.03 eV for predicting no change, but among the metal oxides alone it was hardly better than predicting no change. Barriers for electrons failed the same check (1.6 eV off, no better than no change), and oxynitrides, the interface's own dipole and the other properties are unchecked.", "properties": {"barrier for holes": {"bar": "missed, with an error in a change of 0.63 eV, where 0.5 was allowed and predicting no change gives 1.03", "least_change_taken_as_resolved": "0.65 eV"}}, "failed": {"barrier for electrons": "an error in a change of 1.63 eV, against a bar of 0.50 and 1.60 for predicting no change"}}, "known_limit": "Against 12 measured cases on GaN and SiC, ten of this method's conduction edges were within about 0.8 eV, as often high as low. MgO's was about 3 eV too low, and that of an oxide of Al and Ti 1.5 eV too high. So a change in the barrier for electrons between insulators was no better than predicting none.", "caveats": ["By our own rule, a cell is partly crystallised if its cations' strongest Bragg peak is over half a perfect crystal's. Glassy ones have 0.15 to 0.4 of it, and some lie between.", "The hybrid's gaps of these glasses can miss those of real films by about 2 eV either way. Silica's is 9.9 eV against a measured 8.9 (Afanas'ev and Stesmans, 2000), and MgO's barriers on GaN are 2.3 eV for holes and 0.1 for electrons, against a measured 1.2 and 2.8 (Supardan and colleagues, 2019)."], "quench_ps": 14.4, "partly_crystallised": false, "density_g_cm3": 2.753, "optical_permittivity_zz": 3.607, "gap_ev": {"r2scan": 2.796, "hse06": 3.879, "dielectric_dependent_pbe0": 4.886, "dielectric_dependent_pbe0_with_vibrations": 4.673}, "cations": {"Si": {"anions_around": 4.0, "median_bond_angstrom": 1.652}, "Ti": {"anions_around": 4.571, "median_bond_angstrom": 1.895}}, "largest_force_left_ev_angstrom": 0.03, "structure_from_learned_potential": {"lattice_angstrom": [[11.766, 0.0, 0.0], [0.0, 11.766, 0.0], [0.0, 0.0, 11.766]], "sites_fractional": [["Ti", 0.7958, 0.4864, 0.6077], ["Si", 0.7356, 0.8822, 0.1345], ["Si", 0.9027, 0.2091, 0.0488], ["Si", 0.0454, 0.2434, 0.2767], ["Ti", 0.3926, 0.2385, 0.4543], ["O", 0.219, 0.939, 0.3778], ["O", 0.0896, 0.5196, 0.4438], ["N", 0.4575, 0.9382, 0.7501], ["Ti", 0.0199, 0.5416, 0.6959], ["O", 0.3222, 0.7403, 0.7381], ["O", 0.6049, 0.7688, 0.3723], ["N", 0.053, 0.005, 0.5144], ["Si", 0.1347, 0.9143, 0.594], ["O", 0.6364, 0.2795, 0.642], ["O", 0.4551, 0.0407, 0.9993], ["O", 0.9432, 0.2877, 0.3561], ["O", 0.0999, 0.8036, 0.1157], ["O", 0.6653, 0.7735, 0.7725], ["O", 0.9234, 0.582, 0.5674], ["Si", 0.1012, 0.0152, 0.3765], ["O", 0.2142, 0.0259, 0.1529], ["Ti", 0.3481, 0.7091, 0.5712], ["Si", 0.0711, 0.6995, 0.2044], ["Si", 0.512, 0.2757, 0.7052], ["O", 0.4488, 0.6832, 0.2413], ["O", 0.42, 0.2205, 0.6137], ["Ti", 0.8393, 0.6523, 0.4346], ["N", 0.1087, 0.0325, 0.968], ["O", 0.2606, 0.096, 0.7891], ["Si", 0.2656, 0.3328, 0.2055], ["O", 0.6615, 0.0599, 0.6477], ["Ti", 0.1548, 0.7662, 0.7583], ["Ti", 0.6448, 0.9273, 0.7355], ["O", 0.2947, 0.3525, 0.4724], ["O", 0.5967, 0.2156, 0.0044], ["N", 0.0201, 0.1656, 0.7427], ["N", 0.4863, 0.178, 0.806], ["Ti", 0.4716, 0.8904, 0.0454], ["N", 0.0565, 0.6552, 0.7911], ["Ti", 0.6342, 0.6952, 0.6398], ["O", 0.4829, 0.4063, 0.7376], ["Ti", 0.6914, 0.5547, 0.9204], ["N", 0.0874, 0.9126, 0.7302], ["Si", 0.5068, 0.0231, 0.3448], ["Ti", 0.1574, 0.4034, 0.5213], ["N", 0.8432, 0.1858, 0.5554], ["O", 0.768, 0.0042, 0.205], ["O", 0.7526, 0.1974, 0.3432], ["N", 0.4901, 0.6275, 0.6526], ["Ti", 0.1138, 0.0487, 0.812], ["Si", 0.525, 0.7937, 0.2631], ["O", 0.8079, 0.5922, 0.2892], ["O", 0.5405, 0.5668, 0.8907], ["N", 0.0077, 0.1924, 0.1465], ["O", 0.078, 0.2734, 0.5379], ["O", 0.7849, 0.2074, 0.7787], ["Si", 0.8312, 0.2677, 0.4342], ["Ti", 0.5136, 0.2713, 0.2532], ["O", 0.642, 0.032, 0.8896], ["O", 0.6791, 0.5367, 0.7417], ["N", 0.8302, 0.7901, 0.1872], ["O", 0.0048, 0.9743, 0.2898], ["O", 0.6975, 0.4095, 0.9586], ["N", 0.9007, 0.4326, 0.7312], ["N", 0.5623, 0.12, 0.2479], ["Ti", 0.1457, 0.6617, 0.4266], ["O", 0.393, 0.837, 0.4974], ["O", 0.4483, 0.9085, 0.2931], ["Si", 0.6973, 0.082, 0.2954], ["Ti", 0.3871, 0.0754, 0.7123], ["Si", 0.3257, 0.9546, 0.466], ["N", 0.6424, 0.9919, 0.3963], ["O", 0.8541, 0.0975, 0.9796], ["N", 0.8149, 0.8169, 0.4381], ["O", 0.2454, 0.2696, 0.0852], ["O", 0.3381, 0.8531, 0.098], ["O", 0.7913, 0.2685, 0.1063], ["Si", 0.8399, 0.6467, 0.1643], ["Ti", 0.3328, 0.5908, 0.2897], ["Si", 0.3791, 0.8374, 0.8236], ["Ti", 0.1506, 0.1383, 0.0771], ["O", 0.1536, 0.4646, 0.6615], ["N", 0.1702, 0.769, 0.571], ["O", 0.8007, 0.9552, 0.7896], ["O", 0.1222, 0.1474, 0.3435], ["O", 0.3354, 0.4505, 0.2129], ["N", 0.3061, 0.6139, 0.4518], ["N", 0.407, 0.0697, 0.4367], ["O", 0.2643, 0.9864, 0.5892], ["O", 0.7898, 0.3899, 0.4835], ["O", 0.948, 0.2935, 0.9482], ["N", 0.1934, 0.6473, 0.26], ["Si", 0.678, 0.8609, 0.4472], ["Si", 0.7793, 0.0027, 0.9151], ["Si", 0.5321, 0.5331, 0.7527], ["Ti", 0.1957, 0.9049, 0.0499], ["N", 0.0106, 0.7332, 0.3392], ["O", 0.7676, 0.8987, 0.0029], ["O", 0.9756, 0.6194, 0.1404], ["O", 0.3567, 0.2469, 0.275], ["N", 0.7199, 0.6119, 0.5303], ["N", 0.5965, 0.8427, 0.1454], ["O", 0.5237, 0.3002, 0.4044], ["Si", 0.5387, 0.1209, 0.9245], ["Si", 0.6721, 0.3158, 0.0579], ["O", 0.6321, 0.8474, 0.5788], ["O", 0.2526, 0.8584, 0.8883], ["Si", 0.7328, 0.1767, 0.6531], ["Ti", 0.9118, 0.8524, 0.3134], ["Ti", 0.0022, 0.1491, 0.5868], ["Ti", 0.9184, 0.2843, 0.7971], ["O", 0.5978, 0.3653, 0.1624], ["O", 0.4694, 0.7993, 0.9211], ["O", 0.7624, 0.6116, 0.0502], ["O", 0.1417, 0.3445, 0.2683]]}, "structure_after_r2scan": {"lattice_angstrom": [[11.93, -0.168, -0.257], [-0.168, 11.638, -0.174], [-0.257, -0.174, 11.823]], "sites_fractional": [["Ti", 0.7916, 0.4849, 0.6077], ["Si", 0.7304, 0.8791, 0.1361], ["Si", 0.9039, 0.2222, 0.0502], ["Si", 0.0476, 0.2467, 0.2822], ["Ti", 0.4015, 0.2405, 0.4569], ["O", 0.215, 0.9386, 0.3759], ["O", 0.087, 0.5259, 0.4916], ["N", 0.4537, 0.9392, 0.7482], ["Ti", 0.028, 0.5361, 0.668], ["O", 0.3205, 0.737, 0.7306], ["O", 0.6014, 0.7666, 0.3693], ["N", 0.0554, 0.0076, 0.5065], ["Si", 0.139, 0.9227, 0.5867], ["O", 0.6461, 0.2823, 0.6474], ["O", 0.4616, 0.036, 0.9934], ["O", 0.9489, 0.2846, 0.3635], ["O", 0.0976, 0.7931, 0.1142], ["O", 0.6646, 0.7775, 0.768], ["O", 0.9071, 0.5874, 0.5632], ["Si", 0.1011, 0.0157, 0.371], ["O", 0.2066, 0.012, 0.1586], ["Ti", 0.3536, 0.7127, 0.5694], ["Si", 0.0629, 0.6956, 0.2055], ["Si", 0.5232, 0.2734, 0.7062], ["O", 0.4372, 0.6817, 0.2382], ["O", 0.4332, 0.2081, 0.6137], ["Ti", 0.8195, 0.6497, 0.4363], ["N", 0.1126, 0.029, 0.9675], ["O", 0.2658, 0.1011, 0.7924], ["Si", 0.2648, 0.3322, 0.2158], ["O", 0.6696, 0.0611, 0.6457], ["Ti", 0.1582, 0.7712, 0.7457], ["Ti", 0.6507, 0.9316, 0.7342], ["O", 0.3075, 0.3517, 0.4884], ["O", 0.6095, 0.2037, 0.0173], ["N", 0.0283, 0.17, 0.7417], ["N", 0.4968, 0.1824, 0.8099], ["Ti", 0.4689, 0.8876, 0.0445], ["N", 0.0631, 0.6548, 0.7649], ["Ti", 0.6318, 0.6973, 0.634], ["O", 0.4846, 0.4046, 0.7254], ["Ti", 0.6815, 0.552, 0.9199], ["N", 0.0947, 0.9216, 0.7205], ["Si", 0.5046, 0.0226, 0.343], ["Ti", 0.1708, 0.3981, 0.5351], ["N", 0.8468, 0.1868, 0.5539], ["O", 0.7597, 0.0046, 0.2063], ["O", 0.753, 0.2, 0.3391], ["N", 0.488, 0.6298, 0.6461], ["Ti", 0.121, 0.0541, 0.8128], ["Si", 0.5216, 0.7901, 0.259], ["O", 0.7968, 0.5887, 0.2872], ["O", 0.5353, 0.5704, 0.8823], ["N", 0.0059, 0.1976, 0.1498], ["O", 0.0881, 0.2655, 0.5372], ["O", 0.7997, 0.2105, 0.7771], ["Si", 0.8353, 0.2676, 0.4339], ["Ti", 0.5193, 0.2745, 0.2597], ["O", 0.6451, 0.0313, 0.8853], ["O", 0.6757, 0.5386, 0.7417], ["N", 0.8249, 0.7893, 0.1902], ["O", 0.9999, 0.9728, 0.2851], ["O", 0.6792, 0.4057, 0.9567], ["N", 0.9086, 0.431, 0.716], ["N", 0.5576, 0.12, 0.2489], ["Ti", 0.1401, 0.6626, 0.4339], ["O", 0.391, 0.8411, 0.4934], ["O", 0.4477, 0.905, 0.2863], ["Si", 0.6917, 0.0816, 0.2952], ["Ti", 0.3877, 0.077, 0.7164], ["Si", 0.325, 0.958, 0.4627], ["N", 0.6405, 0.9935, 0.396], ["O", 0.8514, 0.1041, 0.9864], ["N", 0.8104, 0.8171, 0.44], ["O", 0.2378, 0.2615, 0.0981], ["O", 0.3345, 0.8494, 0.0895], ["O", 0.8008, 0.2907, 0.1047], ["Si", 0.831, 0.644, 0.1672], ["Ti", 0.3219, 0.5952, 0.2929], ["Si", 0.3776, 0.8377, 0.8199], ["Ti", 0.1429, 0.1291, 0.0896], ["O", 0.1592, 0.444, 0.6769], ["N", 0.1711, 0.7766, 0.5635], ["O", 0.8021, 0.9558, 0.7966], ["O", 0.1271, 0.1474, 0.337], ["O", 0.3312, 0.4541, 0.2172], ["N", 0.2992, 0.6129, 0.4538], ["N", 0.4071, 0.071, 0.4295], ["O", 0.2683, 0.9954, 0.5845], ["O", 0.7914, 0.3897, 0.4798], ["O", 0.954, 0.2996, 0.9495], ["N", 0.1795, 0.639, 0.265], ["Si", 0.6768, 0.8629, 0.4461], ["Si", 0.7785, 0.0028, 0.922], ["Si", 0.5305, 0.5349, 0.7446], ["Ti", 0.1926, 0.8959, 0.0489], ["N", 0.009, 0.7326, 0.3402], ["O", 0.7605, 0.8989, 0.0065], ["O", 0.9622, 0.6142, 0.1428], ["O", 0.3625, 0.2533, 0.2815], ["N", 0.706, 0.6056, 0.5277], ["N", 0.5925, 0.8357, 0.1438], ["O", 0.5322, 0.3026, 0.4115], ["Si", 0.5458, 0.1182, 0.9253], ["Si", 0.6745, 0.319, 0.0634], ["O", 0.6318, 0.8484, 0.5754], ["O", 0.2534, 0.8567, 0.8797], ["Si", 0.7415, 0.1802, 0.6516], ["Ti", 0.9103, 0.8495, 0.3199], ["Ti", 0.0041, 0.1483, 0.5868], ["Ti", 0.9319, 0.2898, 0.7962], ["O", 0.6031, 0.3651, 0.1681], ["O", 0.4669, 0.7981, 0.9172], ["O", 0.7512, 0.6102, 0.0512], ["O", 0.1472, 0.3486, 0.2824]]}, "run_times": ["r²SCAN and HSE06 on the channel's crystal in our DFT code (8 atoms): 8 s on 16 vCPUs (Intel Xeon).", "melt, quench and vibrations of the glass with PET-MAD, 6 runs (115 atoms): 1,496 to 3,101 s each on 4 vCPUs (AMD EPYC).", "r²SCAN relaxation of the glass in our DFT code, 6 runs (115 atoms): 349 to 1,073 s each on 16 vCPUs (Intel Xeon).", "levels of the glass in our DFT code, once with HSE06 and twice with dielectric-dependent PBE0, 6 runs (115 atoms): 582 to 804 s each on 16 vCPUs (Intel Xeon).", "melt and quench of the insulator on the channel with PET-MAD, 10 runs (288 atoms): 1,147 to 1,792 s each on 16 vCPUs (AMD EPYC).", "r²SCAN relaxation of the stack in our DFT code, 10 runs (384 atoms): 195 to 836 s each on 16 vCPUs (Intel Xeon)."]}